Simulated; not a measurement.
{"formula": "LaNiRhSnP", "space_group": "P4/nmm", "property": "electric field gradients and quadrupole couplings", "method": {"name": "r²SCAN", "program": "our DFT code", "known_error": "In our tests on 74 crystals, 83 quadrupole couplings of various elements lay typically 10% from the measured ones, and within 25% four times in five, though small ones can be far off."}, "notes": ["The gradients are for atoms at rest. Vzz is the tensor's principal value of largest size. A coupling is the size of eQVzz/h, for the isotope's tabulated quadrupole moment Q (Stone, IAEA, INDC(NDS)-0833, 2021).", "Spin–orbit coupling is left out, which can move the gradients at and beside Sn. In our tests it moved some heavy elements' by next to nothing, and Bi's in Bi₂Se₃ by over half.", "The gradient at Ni is less sure than the known error says. In our repeats of gradients over 0.3 × 10²¹ V/m² that passed our other checks, our DFT code's and VASP's sizes differed by over a quarter at 17 of 48 sites of Ni and 12 of 44 of Ir, against 4% of all others."], "caution": "Some of these results are doubtful; see the notes after them.", "structure": {"origin_choice": 2, "cell": {"a": 4.158, "c": 10.436}, "sites": [["La", "2c", 0.25, 0.25, 0.2339], ["Ni", "2c", 0.25, 0.25, 0.6574], ["Rh", "2a", 0.75, 0.25, 0], ["Sn", "2b", 0.75, 0.25, 0.5], ["P", "2c", 0.25, 0.25, 0.8692]], "relaxed_in": "r²SCAN", "starting_structure": "a calculated one from the Open Quantum Materials Database"}, "values": {"sites": {"La": {"Vzz_1e21_V_per_m2": 4.48, "asymmetry": 0.0, "Vzz_axis": "along c", "isotope": "139La", "quadrupole_coupling_size_MHz": 22.3, "highest_NQR_line_MHz": 4.78}, "Ni": {"Vzz_1e21_V_per_m2": -1.97, "asymmetry": 0.0, "isotope": "61Ni", "quadrupole_coupling_size_MHz": 7.7, "highest_NQR_line_MHz": 3.85}, "Rh": {"Vzz_1e21_V_per_m2": -4.33, "asymmetry": 0.0}, "Sn": {"Vzz_1e21_V_per_m2": -16.2, "asymmetry": 0.0}, "P": {"Vzz_1e21_V_per_m2": -2.04, "asymmetry": 0.0}}}, "ground_state": {"method": "r²SCAN", "program": "our DFT code", "energy_above_hull_meV_per_atom": 26, "magnetic_order": "none"}, "notes_on_the_results": {"notes": ["At Ni, Rh, Sn and P, a coarser mesh of k-points may change the gradient by up to a quarter, or by 0.04 × 10²¹ V/m² where it is small."]}, "run_times": {"this_property": ["Our DFT code, r²SCAN single point with electric field gradients (10 atoms, 2,250 k-points): 27 s on 16 vCPUs (AMD EPYC).", "Our DFT code, r²SCAN single point with electric field gradients (10 atoms, 1,014 k-points): 38 s on 4 vCPUs (AMD EPYC).", "Together these used 9.7 vCPU-minutes."]}}